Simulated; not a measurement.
{"formula": "Ag2CdGeTe2Se2", "space_group": "C2", "property": "point defect", "of": {"defect": "N on Te's site"}, "method": {"name": "HSE06 supercell at one k-point, with the atoms held where r²SCAN+rVV10 left them after a search in PBEsol, and corrected for its size", "program": "VASP 6.6.1, with our DFT code for the band gap and the permittivities, and pydefect 0.10.1 for the correction"}, "notes": ["Charges from +1 to −1 were calculated, in a supercell of 48 atoms whose images lie 11.5 Å apart. There, at one mean-value k-point, away from Γ, VASP relaxed eight defect structures with PBEsol, and then, with r²SCAN+rVV10, the best at each charge that the defect held. A relaxation stops, often at its first step in the second functional, once it is predicted to gain under 4 meV more in the first or 8 meV in the second, and that gain is counted. One that runs out of steps may have up to 50 meV left. The size correction (after Kumagai and Oba) uses a static permittivity of 11.1 to 12.1 by axis, from our DFT code's perturbation theory with r²SCAN. That functional gives this crystal a direct gap of only 0.35 eV, so the permittivity is a rough one, from a coarse k-mesh that avoids the points of high symmetry.", "Only the nearest neighbours are listed, so longer bonds may be left out.", "The remaining notes are on the crystal's structure and ground state.", "The ground state's two gaps alone don't show whether spin–orbit coupling has inverted the bands.", "r²SCAN+rVV10 puts Cu's and Ag's filled d levels too high, so such a compound's gap is typically 0.6 to 1.1 eV too narrow, and can close.", "With spin–orbit coupling a gap in r²SCAN+rVV10 is usually too narrow, unless the bands are inverted, so it needn't be nearer the real one than the gap without."], "caution": "Some of these results are doubtful; see the notes after them.", "values": {"host_band_gap_eV": 0.8, "stable_charges": [0, -1], "transition_levels": [{"charges": "0/-1", "above_valence_band_eV": null, "below_conduction_band_eV": null}]}, "structure": {"cell": {"a": 13.625, "b": 6.096, "c": 6.067, "beta": 115.02}, "sites": [["Ag", "4c", 0.2481, 0, 0.2837], ["Cd", "2a", 0, 0.5347, 0], ["Ge", "2b", 0, 0.0522, 0.5], ["Te", "4c", 0.1307, 0.7986, 0.8459], ["Se", "4c", 0.114, 0.2608, 0.3693]], "relaxed_in": "r²SCAN+rVV10", "starting_structure": "a calculated one from the Open Quantum Materials Database"}, "ground_state": {"method": "r²SCAN+rVV10", "program": "our DFT code", "energy_above_hull_meV_per_atom": 34, "magnetic_order": "none"}, "notes_on_the_results": {"notes": ["VASP then ran HSE06 on two of the defect's structures and on the perfect cell, with the atoms held. Those are the states that were stable in r²SCAN or might become so, and the hybrid hasn't tested any other charge. The valence-band top is the perfect cell's highest level, moved by r²SCAN's step from its k-point to the true top, and the gap of 0.8 eV is HSE06's by our DFT code. These values leave out spin–orbit coupling, which narrows the ground state's gap by 0.11 eV.", "A carrier is widely spread in the hybrid. In so small a cell its exchange with itself and the size correction then make its level too deep, so that isn't settled. In our tests such acceptors came out 0.15 to 0.35 eV deeper than measured.", "As the Fermi level rises through the gap, the defect's charge goes from 0 to −1. (0/−1) isn't settled, and came out 0.08 eV above the valence-band top and 0.72 eV below the conduction-band bottom. No positive state was found to be stable in the gap.", "Counting from the valence-band top, the study from r²SCAN+rVV10's energies, in the same gap, has (0/−1) shallow, about 0.054 eV from the valence-band top by a hydrogen-like model.", "At a charge of −1, it has 1 Ge at 1.82 Å, 2 Ag at 2.21 to 2.24 Å and 1 Cd at 2.22 Å, where Te had 1 Ge at 2.61 Å, 2 Ag at 2.74 to 2.79 Å and 1 Cd at 2.84 Å, and lies 0.4 Å off the site, and 2 Ag atoms have moved 0.7 to 0.9 Å towards the defect's site. At a charge of 0, with one unpaired electron and 46% of the atoms' spin on four Te, one N, one Se and two Ag, it has 1 Ge at 1.82 Å, 2 Ag at 2.20 to 2.24 Å and 1 Cd at 2.23 Å, where Te had 1 Ge at 2.61 Å, 2 Ag at 2.74 to 2.79 Å and 1 Cd at 2.84 Å, and lies 0.4 Å off the site, and 2 Ag atoms have moved 0.7 to 0.9 Å towards the defect's site.", "At a charge of 0 a carrier has a wide orbital, which in so small a cell gains up to 0.10 eV too much by exchange with itself, so it may be bound that much less."], "on_the_method": {"known_error": "Only two deep acceptors' levels were checked, which were 0.06 and 0.13 eV deeper than measured."}}, "run_times": {"this_property": ["Our DFT code, r²SCAN single point, 2 runs (8 atoms): 8 s (48 k-points) and 28 s (180 k-points) on 4 vCPUs (Intel Xeon 6975P-C).", "Our DFT code, r²SCAN single point with band energies, 2 runs (8 atoms, 96 k-points): 15 s (bands at 5 k-points) and 68 s (bands at 185 k-points) on 4 vCPUs (Intel Xeon 6975P-C).", "Our DFT code, HSE06 single point with band energies (8 atoms, 75 k-points, bands at 2 k-points): 2.5 min on 16 vCPUs (AMD EPYC).", "Our DFT code, HSE06 single point (8 atoms, 75 k-points): 2.0 min on 16 vCPUs (AMD EPYC).", "Our DFT code, r²SCAN single point with band energies (8 atoms, 75 k-points, bands at 4 k-points): 16 s on 4 vCPUs (AMD EPYC).", "Our DFT code, r²SCAN DFPT permittivity and Born charges with their ground state (8 atoms, 32 k-points): 2.2 min on 16 vCPUs (AMD EPYC).", "Our DFT code, r²SCAN DFPT Γ-point phonons with their ground state (8 atoms, 32 k-points): 26 s on 16 vCPUs (AMD EPYC).", "pydefect, finite-size charge corrections, 9 runs: 2 to 3 s each on 4 vCPUs, summing to 26 s.", "Its runs, timed or not, include those on the perfect crystal, and the semilocal search for the defect's structures."]}}